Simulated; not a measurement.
{"formula": "ZnS", "space_group": "P6_3mc", "property": "doping limits", "method": {"name": "r²SCAN supercells of the charged native defects, at one k-point, corrected for their size, and set against HSE06's band edges, with the energies of some that come near setting a limit from a larger supercell of 112 atoms", "program": "VASP 6.6.1, with our DFT code for the band edges and the permittivity, and pydefect 0.10.1 for the correction", "known_error": "Where two crystals' limits differed by 0.75 eV or more, the one with the lower value had reached the higher measured carrier density in 26 of 26 p-type pairs, mostly against three oxides, and 36 of 47 n-type ones, and in wide gaps the limits can be too hopeful by 0.7 eV or more."}, "notes": ["The limits are from vacancies of Zn and S; interstitial Zn and S; the antisites S on Zn and Zn on S. Net charges are in brackets, with any spin. With its electrons paired, each is taken at its usual charges, or, if it has none, at growing charges of both signs, up to one that is too great for it, and beyond 4 only as far as its ions' full charges lead. Unpaired electrons are tried where one of those states has a level for them. A listed state needn't be the defect's stable one anywhere in the gap, and at a high charge may include carriers that the host traps beside it. The supercell has 56 atoms, and its images lie 10.1 Å apart. There, at one mean-value k-point, away from Γ, VASP relaxed 52 defect structures with PBEsol, and then, with r²SCAN, each defect's best at each charge that it held. A relaxation stops, often at its first step in the second functional, once it is predicted to gain under 4 meV more in the first or 8 meV in the second, and that gain is counted. One that runs out of steps may have up to 50 meV left. The size correction (after Kumagai and Oba) uses a static permittivity of 8.4 to 8.6 by axis.", "A limit is the Fermi level at which the first of these native defects costs nothing, and says nothing of whether a dopant dissolves or is shallow.", "The remaining notes are on the crystal's structure and ground state.", "The gap in r²SCAN is typically 20 to 30% too narrow, by our tests."], "caution": "Some of these results are doubtful; see the notes after them.", "structure": {"cell": {"a": 3.809, "c": 12.466}, "sites": [["Zn", "2a", 0, 0, 0], ["Zn", "2b", "1/3", "2/3", 0.2499], ["S", "2a", 0, 0, 0.1871], ["S", "2b", "1/3", "2/3", 0.4375]], "relaxed_in": "r²SCAN", "starting_structure": "a measured one from the Crystallography Open Database"}, "values": {"host_band_gap_eV": 3.4, "p_type_limit_above_valence_band_eV": -0.36, "n_type_limit_below_conduction_band_eV": 0.17, "growth_for_these_limits": "the best for each doping"}, "ground_state": {"method": "r²SCAN", "program": "our DFT code", "energy_above_hull_meV_per_atom": 0, "magnetic_order": "none"}, "notes_on_the_results": {"notes": ["Aligned by the mean electrostatic potential, HSE06's valence-band top lies 0.46 eV below r²SCAN's, and its conduction-band bottom 0.20 eV above r²SCAN's, whose gap is 2.74 eV with the supercell's settings. The chemical potentials are bounded by the crystal's competing phases, calculated in our DFT code with r²SCAN at 0 K. Any lower form of its own formula is ignored.", "With r²SCAN, VASP also relaxed the defects that come within 0.2 eV of setting a limit in a larger supercell, of 112 atoms whose images lie 13.2 Å apart, and corrected them likewise. That changed their energies by −0.01 eV for interstitial Zn (2+), −0.01 eV for the S vacancy (2+) and −0.03 eV for the Zn vacancy (2−). The results include those changes, while the structures and the other defects' energies are the first cell's. The first cell alone gave a p-type limit of −0.36 eV and an n-type limit of 0.16 eV. In our tests, doubling the cell once more moved such defects' pinning levels by 0.03 eV on average, either way, and by 0.16 at most.", "p-type limit: −0.36 eV, counted from the valence-band top into the gap, and so inside the band. Only with the Fermi level there would interstitial Zn (2+) cost nothing. In a gap this wide, the error in that edge leaves it open whether p-type doping is hindered. This is in the growth that favours p-type doping most, with chemical potentials, counted from the elements at 0 K, of −1.96 eV for Zn and 0.00 eV for S, in equilibrium with elemental S.", "In that growth, with the Fermi level at the valence-band top, the formation energies, in the order in which the donors would pin it, are 0.71 eV for interstitial Zn (2+), 0.83 eV for the S vacancy (2+), 1.44 eV for S on Zn (2+), 3.17 eV for Zn on S (4+), 3.37 eV for Zn on S (3+, spin 1/2), 1.65 eV for S on Zn (+, spin 1/2), 3.43 eV for Zn on S (2+), 2.84 eV for the S vacancy (+, spin 1/2), 3.41 eV for interstitial Zn (+, spin 1/2) and 5.13 eV for Zn on S (+, spin 1/2). Interstitial Zn (2+) has 4 S at 2.32 Å.", "n-type limit: 0.17 eV, counted from the conduction-band bottom into the gap. With the Fermi level there, the Zn vacancy (2−) costs nothing. This is in the growth that favours n-type doping most, with chemical potentials, counted from the elements at 0 K, of 0.00 eV for Zn and −1.96 eV for S, in equilibrium with elemental Zn.", "In that growth, with the Fermi level at the conduction-band bottom, the formation energies, in the order in which the acceptors would pin it, are −0.35 eV for the Zn vacancy (2−), 1.11 eV for the S vacancy (2−), 2.94 eV for Zn on S (3−, spin 1/2), 4.00 eV for Zn on S (4−), 2.53 eV for Zn on S (2−), 1.59 eV for the S vacancy (−, spin 1/2), 3.62 eV for interstitial S (2−), 1.87 eV for the Zn vacancy (−, spin 1/2), 2.51 eV for Zn on S (−, spin 1/2) and 4.77 eV for interstitial S (−, spin 1/2). Where a defect costs more at a greater charge, by these energies it never takes that charge with the Fermi level in the gap. Around the Zn vacancy (2−), its 4 nearest S (at first 2.34 Å away) move about 0.05 Å inwards.", "HSE06 often falls short in a gap this wide. DD-RSH-CAM, a hybrid whose exact exchange follows the crystal's screening in r²SCAN, puts the band edges 4.1 eV apart, by our DFT code and without spin–orbit coupling. With its edges in place of HSE06's, the same defects would give a p-type limit of 0.10 eV and an n-type limit of 0.44 eV. In our tests on four oxides and nitrides, published n-type limits lay within about 0.2 eV of DD-RSH-CAM's, and three p-type ones between the two hybrids'.", "S on Zn (4+) and S on Zn (3+) are left out, since each doesn't hold that charge here, and takes electrons from the valence band or from distant atoms. Whether a defect holds a charge was tested only in PBEsol or r²SCAN, so a state that is left out might be held with the Fermi level between r²SCAN's band edge and HSE06's. The p-type limit lies beyond r²SCAN's own band edge, so such a state could pin the Fermi level sooner.", "Another form of this crystal is 1 meV per atom lower, so this one may be unstable to a distortion that this supercell can't hold."]}, "run_times": {"this_property": ["Our DFT code, r²SCAN single point (8 atoms, 72 k-points): 7 s on 4 vCPUs (AMD EPYC).", "Our DFT code, HSE06 single point (8 atoms, 72 k-points): 16 s on 16 vCPUs (AMD EPYC).", "Our DFT code, r²SCAN single point with band energies (8 atoms, 192 k-points, bands at 4 k-points): 6 s on 4 vCPUs (AMD EPYC).", "Our DFT code, r²SCAN DFPT Γ-point phonons, permittivity and Born charges with their ground state (8 atoms, 147 k-points, further k-points of its own for the field's response): 23 s on 16 vCPUs (AMD EPYC).", "pydefect, finite-size charge corrections, 75 runs: 2 to 4 s each on 4 vCPUs, summing to 3.0 min.", "Our DFT code, r²SCAN DFPT permittivity and Born charges with their ground state (8 atoms, 147 k-points, further k-points of its own for the field's response): 12 s on 16 vCPUs (AMD EPYC).", "Our DFT code, RPA@r²SCAN dielectric matrix at one q-point with its ground state (8 atoms, 4 k-points, 653 empty bands, 150 eV screening cutoff): 5 s on 16 vCPUs (AMD EPYC).", "Our DFT code, DD-RSH-CAM single point (8 atoms, 72 k-points): 16 s on 16 vCPUs (AMD EPYC).", "Its runs, timed or not, include those on the perfect crystal, and any on an element, but not those behind its hull of competing phases."]}}